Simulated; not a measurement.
{"formula": "BiGaCr2S6", "space_group": "P2_1/m", "property": "dielectric response", "method": {"name": "r²SCAN finite displacements for the vibrations and the Born charges, by forces and Berry phases, and PBEsol+U (U = 2.8 eV on Cr) perturbation theory for the electronic permittivity, at 0 K, in its magnetic order", "program": "dft", "known_error": "In our tests on magnetic insulators, nearly all with a U, PBEsol's electronic permittivity on its own structures was typically 17% above the measured one (17 crystals, whose mean errors ran from 5 to 40%), and in CrN, where it stood in as it does here, both permittivities were about 35% above those of one measured film."}, "notes": ["The indices and the reflectance, at normal incidence, hold well below the gap and above the vibrations, and the polarisability is by Clausius and Mossotti's relation. A single permittivity is a mean over directions, and the single index and the reflectance follow from the mean electronic permittivity. The principal indices are listed lowest first, and the birefringence is their spread.", "Tensors have x along a and y in the plane of a and b, and a Born tensor is that of the atom at its site's listed position, with a row for each direction of the field. An element's sites are numbered in the structure's order.", "The listed frequencies are harmonic, at Γ and transverse, with each degenerate set given once. Stability away from Γ wasn't calculated.", "The values leave out spin–orbit coupling.", "The remaining notes are on the crystal's structure and ground state.", "With spin–orbit coupling a gap in r²SCAN is usually too narrow, so it needn't be nearer the real one than the gap without.", "r²SCAN can choose the wrong magnetic order, or give one to a crystal that really has none."], "caution": "Some of these results are doubtful; see the notes after them.", "values": {"static_permittivity": 17.4, "electronic_permittivity": 10.0, "ionic_permittivity": 7.35, "refractive_index": 3.17, "principal_refractive_indices": [3.024, 3.12, 3.354], "birefringence": 0.33, "reflectance_below_the_gap": 0.271, "electronic_polarisability_Å3_per_formula_unit": 36.9, "static_permittivity_tensor": [[15.9, 0, 0.4], [0, 22.1, 0], [0.4, 0, 14.1]], "electronic_permittivity_tensor": [[9.65, 0, 0.21], [0, 11.2, 0], [0.21, 0, 9.23]], "born_charges_e": [{"site": "Bi", "mean": 4.11, "tensor": [[4.61, 0, 0.61], [0, 4.95, 0], [0.17, 0, 2.77]]}, {"site": "Ga", "mean": 2.75, "tensor": [[1.47, 0, 0.16], [0, 2.73, 0], [-0.77, 0, 4.04]]}, {"site": "Cr1", "mean": 2.47, "tensor": [[2.47, 0, 0.32], [0, 3.2, 0], [0.84, 0, 1.75]]}, {"site": "Cr2", "mean": 2.21, "tensor": [[1.12, 0, -0.62], [0, 3.11, 0], [-0.07, 0, 2.39]]}, {"site": "S1", "mean": -1.8, "tensor": [[-1.69, 0, -0.48], [0, -2.68, 0], [-0.5, 0, -1.02]]}, {"site": "S2", "mean": -1.85, "tensor": [[-1.14, 0, 0.17], [0, -2.18, 0], [0.22, 0, -2.24]]}, {"site": "S3", "mean": -1.64, "tensor": [[-2.15, 0, 0.16], [0, -1.52, 0], [0.26, 0, -1.27]]}, {"site": "S4", "mean": -2.06, "tensor": [[-2.25, 0, -0.02], [0, -2.47, 0], [-0.17, 0, -1.46]]}, {"site": "S5", "mean": -1.83, "tensor": [[-0.56, 0, 0.02], [0, -2.14, 0], [0.14, 0, -2.78]]}, {"site": "S6", "mean": -2.35, "tensor": [[-1.87, 0, -0.33], [0, -3.0, 0], [-0.12, 0, -2.19]]}], "infrared_active_frequencies_cm-1": [46, 52, 82, 103, 104, 113, 137, 159, 165, 219, 234, 237, 244, 256, 263, 282, 285, 297, 299, 306, 310, 315, 331, 333, 342, 368, 408], "permittivity_that_each_adds": [0.47, 1.09, 0.88, 0.91, 0.33, 0.09, 0.36, 0.06, 0.13, 0.49, 0.16, 0.2, 0.07, 0.05, 0.01, 0.04, 0.34, 0.11, 0.02, 0.72, 0.04, 0.24, 0.09, 0.17, 0.05, 0.1, 0.13], "other_optical_frequencies_cm-1": [39, 51, 58, 77, 79, 96, 113, 143, 152, 153, 162, 209, 236, 241, 248, 252, 258, 270, 284, 294, 297, 300, 305, 312, 316, 322, 334, 345, 359, 405], "highest_polar_longitudinal_frequency_cm-1": 420}, "structure": {"cell": {"a": 10.769, "b": 3.654, "c": 11.616, "beta": 115.67}, "sites": [["Bi", "2e", 0.0894, 0.25, 0.3681], ["Ga", "2e", 0.6587, 0.25, 0.9042], ["Cr", "2e", 0.244, 0.25, 0.764], ["Cr", "2e", 0.4569, 0.25, 0.3583], ["S", "2e", 0.0412, 0.25, 0.8035], ["S", "2e", 0.249, 0.25, 0.1498], ["S", "2e", 0.4499, 0.25, 0.7216], ["S", "2e", 0.6396, 0.25, 0.5684], ["S", "2e", 0.649, 0.25, 0.0928], ["S", "2e", 0.8549, 0.25, 0.3911]], "relaxed_in": "r²SCAN", "starting_structure": "a calculated one from the Open Quantum Materials Database"}, "ground_state": {"method": "r²SCAN", "program": "dft", "energy_above_hull_meV_per_atom": 4, "magnetic_order": "antiferromagnetic"}, "notes_on_the_results": {"notes": ["Perturbation theory here doesn't take r²SCAN with spin, so the electronic permittivity is PBEsol+U's, on the same structure. HSE06 gave no electronic permittivity. The response to a field didn't converge with the k-points of our usual mesh, and no finer one was run. So PBEsol stood in for HSE06, with a U of 2.8 eV on Cr. In our tests PBEsol+U's value was 8 to 34% above HSE06's in seven magnets, and 81% in one with a narrow gap, so it doesn't compare well with another crystal's in HSE06.", "Of the 7.35 that the ions add to the mean permittivity, 1.09 comes from the vibration at 52 cm⁻¹ (kinetic energy 51% Bi, 21% S, 17% Ga and 11% Cr), 0.91 from that at 103 cm⁻¹ (45% S and 39% Cr) and 0.88 from that at 82 cm⁻¹ (40% Bi, 28% S, 19% Ga and 12% Cr). The lowest vibration that adds 0.1 or more is at 46 cm⁻¹ (48% Bi, 29% S, 12% Cr and 11% Ga), and adds 0.47. The polar vibrations' mean frequency, weighted by what each adds and taken over inverse squares, is 88 cm⁻¹.", "The lowest optical vibration's kinetic energy is 91% Bi, and the highest one's 74% S and 22% Ga.", "With so narrow a gap the electronic permittivity can be far off.", "The structure's symmetry forbids piezoelectricity.", "For comparison, the crystal was relaxed again and calculated wholly in PBEsol, with a U of 2.8 eV on Cr. Its volume there is 3.0% smaller. Its gap on the k-mesh is then 0.94 eV. That gives a mean electronic permittivity of 10.53 and a static one of 17.9, with the lowest vibration at 40 cm⁻¹. That relaxation, and any run in PBEsol with phonons or Berry phases, count in this record's times, but not in its values.", "A separate calculation in HSE06, on the structure that is given, and free to go on to a finer k-mesh, gave a mean electronic permittivity of 7.92.", "The remaining notes are on the crystal's structure and ground state.", "The ground state's band edges weren't searched for again with spin–orbit coupling, so its gap with that may be too wide.", "Without a U, the gap in r²SCAN of a compound with moments on an open d shell can be several times too narrow."]}, "run_times": {"this_property": ["r²SCAN finite-difference Γ-point phonons with their ground state (40 atoms, 20 k-points, spin-polarised): 26 min on 16 vCPUs (AMD EPYC).", "r²SCAN single point with Berry-phase polarisation, 41 runs (40 atoms, 48 k-points, spin-polarised): 35 s to 4.0 min each on 16 vCPUs, summing to 71 min.", "HSE06 single point (40 atoms, 8 k-points, spin-polarised): 3.6 min on 16 vCPUs (Intel Xeon).", "HSE06 DFPT permittivity and Born charges with their ground state (40 atoms, 8 k-points, spin-polarised): 1.9 h on 32 vCPUs (Intel Xeon).", "PBEsol+U single point, 3 runs (40 atoms, spin-polarised): from 14 s (54 k-points) to 24 s (64 k-points) on 16 vCPUs (AMD EPYC), summing to 56 s.", "PBEsol+U single point with band energies, 6 runs (40 atoms, 54 k-points, spin-polarised): from 23 s (bands at 15 k-points) to 75 s (bands at 66 k-points) on 16 vCPUs (AMD EPYC), summing to 4.4 min.", "PBEsol+U DFPT permittivity and Born charges with their ground state (40 atoms, 30 k-points, further k-points of its own for the field's response, spin-polarised): 3.1 min on 16 vCPUs (AMD EPYC).", "PBEsol+U relaxation, 2 runs (40 atoms, spin-polarised): 38 s (54 k-points, 2 steps) and 40 s (24 k-points, 8 steps) on 16 vCPUs (AMD EPYC).", "PBEsol+U DFPT Γ-point phonons, permittivity and Born charges with their ground state (40 atoms, 36 k-points, further k-points of its own for the field's response, spin-polarised): 15 min on 16 vCPUs (AMD EPYC).", "Together these used 93 vCPU-hours."]}}